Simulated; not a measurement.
{"formula": "MnFe5", "space_group": "Cmmm", "property": "orbital make-up of the electronic states", "method": {"name": "r²SCAN, with Löwdin's projections of the states", "program": "our DFT code", "known_error": "In our tests on 61 crystals, our DFT code and VASP agreed within 0.05 eV on a centre and 1 point on a share nine times in ten, but another choice of orbitals often changes a share by 10 to 60% of itself, and typically moves a centre by 0.1 eV, or by 0.3 for an early metal's d and 0.7 for a metal's p."}, "notes": ["Our DFT code projects the states on free atoms' orbitals, made orthogonal by Löwdin's method, and our own script averages over energy, so counts and shares are approximate.", "A shell's centre is the mean energy of the middle 80% of its filled states, over all its element's atoms, and its marks are the means around their 10% and 90% points. Its count includes its share of the bonds, so a formally empty shell has one too.", "Energies are from the Fermi level, and states are counted down to −12 eV. A shell may have gaps between its marks, so its centre is a mean and needn't be a level. Weight in a distant band can pull a mark far out, and the centre too.", "Densities of states are of both spins, and are converged to about 5%, except beside narrow peaks and in dips. Those at the Fermi level are averaged over about 0.1 eV, so beside a steep edge they take in its tail.", "The rest of the states lies in shells that aren't named, such as most elements' outer s, or in no orbital, as between the atoms. Most metals' empty p shells aren't projected on, so their neighbours' counts and shares take in part of that weight.", "The remaining notes are on the crystal's structure and ground state.", "r²SCAN puts the magnetic metals Cr, Fe and Co too low in energy beside many of their compounds, so one that has been made can seem unstable, most of all where that element is among its competing phases.", "r²SCAN can give a metal moments that are too large, or that the real one lacks, and can choose the wrong order."], "structure": {"cell": {"a": 4.102, "b": 12.283, "c": 2.924}, "sites": [["Mn", "2a", 0, 0, 0], ["Fe", "2c", 0.5, 0, 0.5], ["Fe", "4i", 0, 0.3372, 0], ["Fe", "4j", 0, 0.173, 0.5]], "relaxed_in": "r²SCAN", "starting_structure": "a calculated one from the Alexandria database"}, "values": {"filled_shells": {"Mn 3d": {"electrons_per_atom": 5.8, "centre_eV": -1.98, "lower_mark_eV": -4.2, "upper_mark_eV": -0.7}, "Fe 3d": {"electrons_per_atom": 6.7, "centre_eV": -2.37, "lower_mark_eV": -4.4, "upper_mark_eV": -0.7}}, "states_at_the_fermi_level_per_eV_per_atom": 0.76, "mean_states_per_eV_per_atom_in_ranges_from_the_fermi_level": {"−1.5 to 0 eV": 1.57, "−0.3 to 0 eV": 0.83, "0 to 0.3 eV": 0.7, "0 to 1.5 eV": 0.52}, "shares_at_the_fermi_level_percent": {"Fe 3d": 73, "Mn 3d": 14, "the rest": 13}, "states_at_the_fermi_level_per_eV_per_atom_of_its_element": {"Mn 3d": 0.65, "Fe 3d": 0.66}}, "ground_state": {"method": "r²SCAN", "program": "our DFT code", "energy_above_hull_meV_per_atom": 84, "magnetic_order": "ferromagnetic"}, "notes_on_the_results": {"notes": ["Within 1.5 eV of the Fermi level the density of states, per eV and atom and averaged over about 0.1 eV, is highest (2.31) at −1.15 eV. It stays above half of that from −2.38 to −0.43 eV, which reaches beyond those 1.5 eV. Within 1.5 eV of the Fermi level it is lowest (0.36) at +0.90 eV."]}, "run_times": {"this_property": ["Our DFT code, r²SCAN single point with density of states (6 atoms, 972 k-points, 6,358-point k-mesh for the density of states, spin-polarised): 45 s on 16 vCPUs (AMD EPYC)."]}}